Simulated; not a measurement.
{"formula": "Na2CaI2Br2", "space_group": "C2/m", "property": "refractive index and optical absorption", "method": {"name": "r²SCAN+rVV10 by independent particles, moved to HSE06's gap, without excitons, local fields, phonons or spin–orbit coupling", "program": "dft", "known_error": "In our tests on 54 crystals with direct gaps over 1.2 eV, it missed the refractive index measured below the gap by 3% on average, while Abbe numbers were about a quarter too high, and absorption near the edge was often only half the measured."}, "notes": ["If p, d or f levels of I form a band edge, spin–orbit coupling mixes them, which can brighten a weak or forbidden transition, though not one that parity forbids, and can shrink the spread between polarisations.", "The onsets rest on HSE06's gap, which is too narrow in such halides, and leave out excitons, which lower a real edge and so take back part of that error. In our tests on five, that gap lay from 1.5 eV under the measured edge of absorption to 0.3 above it.", "Coordinates of k are in the reciprocal axes of the conventional cell.", "The remaining notes are on the crystal's structure and ground state.", "The gap of a halide in r²SCAN+rVV10 is typically 25 to 35% too narrow, by our tests.", "With spin–orbit coupling a gap in r²SCAN+rVV10 is usually too narrow, so it needn't be nearer the real one than the gap without."], "caution": "Some of these results are doubtful; see the notes after them.", "structure": {"cell": {"a": 15.323, "b": 4.287, "c": 7.672, "beta": 114.38}, "sites": [["Na", "4i", 0.2747, 0, 0.2789], ["Ca", "2a", 0, 0, 0], ["I", "4i", 0.1129, 0, 0.4318], ["Br", "4i", 0.3681, 0, 0.0098]], "relaxed_in": "r²SCAN+rVV10", "starting_structure": "a calculated one from the Alexandria database"}, "values": {"refractive_index_at_long_wavelengths": 1.82, "electronic_permittivity": 3.3, "refractive_index_at_589_nm": 1.86, "refractive_index_at_589_nm_by_polarisation": {"along b": 1.84, "at 12° from a": 1.84, "at 36° from c": 1.9}, "birefringence_at_long_wavelengths": 0.056, "birefringence_at_589_nm": 0.065, "abbe_number": 27, "onset_of_direct_absorption_at_1_per_μm_eV": 4.44, "onset_above_band_gap_eV": 0.23, "onset_of_direct_absorption_at_10_per_μm_eV": 5.25, "direct_absorption_at_589_nm_per_μm": 0, "efficiency_of_an_ideal_solar_cell_0.5_μm_thick_by_direct_absorption_percent": 0.0}, "ground_state": {"method": "r²SCAN+rVV10", "program": "dft", "energy_above_hull_meV_per_atom": 57, "magnetic_order": "none"}, "notes_on_the_results": {"notes": ["Every transition is moved up by 0.46 eV, which makes the least direct gap 4.33 eV, as in HSE06. The band gap in HSE06 is 4.21 eV, and without phonons nothing is absorbed between the two.", "The transition across r²SCAN+rVV10's least direct gap, at the zone-boundary point k = (1, 0, 0), is forbidden or nearly so: its Kane energy 2|p|²/m is under 0.01 eV. The first transition at that point whose mean Kane energy is 1 eV or more lies 1.91 eV higher.", "Some polarisation reaches 1 per μm at 4.40 eV, and at 4.98 eV all of them do, a spread of 0.58 eV. The first polarisation lies at 15° from a and the last at 48° from c, 81° apart.", "Up to 11 eV, the mean ε₂, smoothed by 0.1 eV, has a peak of 5.8 at 7.6 eV.", "Spin–orbit coupling, which is left out, narrows the least direct gap by 0.35 eV, and may move the onsets by as much."]}, "run_times": {"this_property": ["HSE06 single point with band energies (7 atoms, 36 k-points, bands at 5 k-points): 18 s on 16 vCPUs (Intel Xeon).", "r²SCAN+rVV10 single point with independent-particle optics (7 atoms, 80 k-points, 84 bands, k·p interpolation between the k-points): 71 s on 4 vCPUs (Intel Xeon).", "r²SCAN+rVV10 single point with independent-particle optics (7 atoms, 80 k-points, 1 k-point for the optics, 25 empty bands): 32 s on 4 vCPUs (Intel Xeon).", "Together these used 12 vCPU-minutes."]}}